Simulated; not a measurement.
{"formula": "Sr4Ru6O18Cl", "space_group": "I23", "property": "orbital make-up of the electronic states", "method": {"name": "r²SCAN, with Löwdin's projections of the states", "program": "our DFT code", "known_error": "In our tests on 61 crystals, our DFT code and VASP agreed within 0.05 eV on a centre and 1 point on a share nine times in ten, but another choice of orbitals often changes a share by 10 to 60% of itself, and typically moves a centre by 0.1 eV, or by 0.3 for an early metal's d and 0.7 for a metal's p."}, "notes": ["Our DFT code projects the states on free atoms' orbitals, made orthogonal by Löwdin's method, and our own script averages over energy, so counts and shares are approximate.", "A shell's centre is the mean energy of the middle 80% of its filled states, over all its element's atoms, and its marks are the means around their 10% and 90% points. Its count includes its share of the bonds, so a formally empty shell has one too.", "What a shell has below the lowest energy that is counted, as in the 2s bands of N, O and F, is left out, so its count can be short.", "Energies are from the Fermi level, and states are counted down to −12 eV. A shell may have gaps between its marks, so its centre is a mean and needn't be a level. Weight in a distant band can pull a mark far out, and the centre too.", "Densities of states are of both spins, and are converged to about 5%, except beside narrow peaks and in dips. Those at the Fermi level are averaged over about 0.1 eV, so beside a steep edge they take in its tail.", "The rest of the states lies in shells that aren't named, such as most elements' outer s, or in no orbital, as between the atoms. Most metals' empty p shells aren't projected on, so their neighbours' counts and shares take in part of that weight.", "The empty d shell of Sr is projected on for the shares, and not for the counts.", "The d shell of Sr is wide enough to take in part of the neighbours' states, so its weight at the Fermi level can be too high.", "The remaining notes are on the crystal's structure and ground state.", "Without a U, r²SCAN can turn an insulating oxide or halide with moments into a metal.", "r²SCAN can give a metal moments that are too large, or that the real one lacks, and can choose the wrong order."], "caution": "The crystal's structure or ground state is in some doubt; see the notes after the results.", "structure": {"cell": {"a": 9.264}, "sites": [["Sr", "8c", 0.1851, 0.1851, 0.1851], ["Ru", "12e", 0.1611, 0.5, 0], ["Cl", "2a", 0, 0, 0], ["O", "12d", 0.367, 0, 0], ["O", "24f", 0.023, 0.2881, 0.6644]], "relaxed_in": "r²SCAN", "starting_structure": "a calculated one from the Materials Project"}, "values": {"filled_shells": {"Ru 4d": {"electrons_per_atom": 5.6, "centre_eV": -4.92, "lower_mark_eV": -7.5, "upper_mark_eV": -1.3}, "Cl 3p": {"electrons_per_atom": 5.7, "centre_eV": -3.38, "lower_mark_eV": -3.8, "upper_mark_eV": -2.8}, "O 2p": {"electrons_per_atom": 4.9, "centre_eV": -4.26, "lower_mark_eV": -7.1, "upper_mark_eV": -2.0}}, "states_at_the_fermi_level_per_eV_per_atom": 0.2, "mean_states_per_eV_per_atom_in_ranges_from_the_fermi_level": {"−1.5 to 0 eV": 0.25, "−0.3 to 0 eV": 0.1, "0 to 0.3 eV": 0.55, "0 to 1.5 eV": 0.39}, "shares_at_the_fermi_level_percent": {"Ru 4d": 66, "O 2p": 29, "Sr 4d": 1, "the rest": 3}, "states_at_the_fermi_level_per_eV_per_atom_of_its_element": {"Sr 4d": 0.014, "Ru 4d": 0.66, "Cl 3p": 0.004, "O 2p": 0.096}}, "ground_state": {"method": "r²SCAN", "program": "our DFT code", "energy_above_hull_meV_per_atom": 0, "magnetic_order": "ferrimagnetic", "kind_of_order_is_decided_in_this_method": false}, "notes_on_the_results": {"notes": ["Within 1.5 eV of the Fermi level the density of states, per eV and atom and averaged over about 0.1 eV, is highest (0.92) at +0.40 eV. It stays above half of that from +0.08 to +0.72 eV. Within 1.5 eV of the Fermi level it is lowest (0.000) at the upper end of that range.", "The remaining notes are on the crystal's structure and ground state.", "The magnetic order is undecided, since the lowest states are too close to rank with confidence.", "In its magnetic order, a distortion strains the crystal by up to 0.3% and shifts atoms by up to 0.01 Å, which is averaged out in the structure that is given.", "The ground state leaves out spin–orbit coupling, which is strong on Ru, and can change or remove the moments, and with them the order and any gap."]}, "run_times": {"this_property": ["Our DFT code, r²SCAN single point with density of states, 2 runs (29 atoms, 6×6×6 k-mesh, 10×10×10 k-mesh for the density of states, spin-polarised): 5.4 to 5.8 min each on 16 vCPUs (AMD EPYC).", "Of these, the runs added for the analysis of the shells (methods run: r²SCAN) used 87 vCPU-minutes.", "Of these, the runs added for the analysis of the Fermi level (methods run: r²SCAN) used 93 vCPU-minutes.", "A calculation may also rest on runs that weren't added for it."]}}